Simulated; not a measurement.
{"formula": "BaHgBr6", "space_group": "P2/m", "property": "band gap", "method": {"name": "HSE06, without phonons or spin–orbit coupling, but for the values that name the coupling", "program": "dft", "known_error": "In our tests on 150 semiconductors to which it gave 1 to 4 eV, HSE06 missed the measured gap by 0.3 eV on average, and was up to about 1 eV too narrow in ionic ones."}, "notes": ["HSE06's band edges were sought on its k-mesh, at points where the ground state's bands lie at or near their edges, and where its own levels pointed to a narrower gap. So a place that symmetry doesn't fix is usually taken from those bands, and is only rough.", "The change that spin–orbit coupling makes to the gap is from HSE06 made self-consistent with it.", "Coordinates of k are in the reciprocal axes of the conventional cell."], "values": {"band_gap_eV": 2.47, "gap_type": "indirect", "valence_top_at": "zone-boundary point k = (0.5, 0.5, 0)", "conduction_bottom_at": "near k = (0.23, 0, −0.25)", "least_direct_gap_eV": 2.74, "least_direct_gap_at": "near k = (0.28, 0.06, −0.2)", "band_gap_with_spin_orbit_eV": 2.43, "least_direct_gap_with_spin_orbit_eV": 2.7}, "structure": {"cell": {"a": 7.774, "b": 4.811, "c": 7.836, "beta": 98.6}, "sites": [["Ba", "1a", 0, 0, 0], ["Hg", "1e", 0.5, 0.5, 0], ["Br", "2m", 0.127, 0, 0.4265], ["Br", "2m", 0.4026, 0, 0.2042], ["Br", "2n", 0.1941, 0.5, 0.819]], "relaxed_in": "r²SCAN+rVV10", "starting_structure": "a calculated one from the Alexandria database"}, "ground_state": {"method": "r²SCAN+rVV10", "program": "dft", "energy_above_hull_meV_per_atom": 74, "band_gap_eV": 1.91, "band_gap_with_spin_orbit_eV": 1.86, "magnetic_order": "none"}, "notes_on_the_results": {"notes": ["The remaining notes are on the crystal's structure and ground state.", "The crystal's relaxation began in space group P-1 with 8 atoms in the primitive cell, and ended within 0.03 Å of the higher symmetry of space group P2/m."]}, "run_times": {"this_property": ["HSE06 single point with band energies, 2 runs (8 atoms): 8 s (18 k-points, bands at 3 k-points) and 23 s (40 k-points, bands at 7 k-points) on 16 vCPUs (Intel Xeon).", "HSE06+SOC single point with band energies (8 atoms, 18 k-points, bands at 3 k-points): 91 s on 16 vCPUs (Intel Xeon).", "Together these used 33 vCPU-minutes."]}}